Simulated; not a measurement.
{"formula": "PdS", "space_group": "P4_2/m", "property": "lattice thermal conductivity", "of": {"temperature_K": 300}, "method": {"name": "the phonons' Boltzmann equation with three-phonon, four-phonon and isotope scattering, and wave-like tunnelling between branches, on forces from r²SCAN", "program": "The DFT code, phono3py 4.13 and FourPhonon 1.3, with our own scripts for the force constants", "known_error": "In our test of r²SCAN near 300 K on 44 crystals that are bonded in three dimensions, it lay typically 13% above single crystals' measured values and 50% above polycrystals', and one in ten was off by a factor of 2."}, "notes": ["The conductivity is a mean over directions, for the perfect lattice as it is at 0 K, whether or not that survives to this temperature.", "The force constants were fitted to the forces in 86 randomly displaced supercells, without the long-range forces of Born charges, for which the crystal's gap in r²SCAN is too narrow.", "The strongest bonds set the cubic forces' share, which says little of a loosely held atom.", "The carriers' medians are weighted by the heat that each mode carries, and that of the free path needn't be the product of the other two. These medians follow whichever modes still carry the heat, so more scattering can raise them.", "Branches are counted from the lowest at each wavevector.", "The phonons' mesh has 567 wavevectors, and a listed mode's share of the heat is that of all its equivalent wavevectors together. The modes nearest Γ also stand for the longer waves that the mesh misses, so their shares, and those of the lowest frequencies, depend on the mesh.", "Tunnelling between branches is in the conductivity, and is left out of the shares of the heat and of the medians. Tunnelling isn't calculated again for any figure in grains, with one isotope or without four-phonon scattering.", "The grains' walls are taken to scatter every phonon.", "Wavevectors q are in the reciprocal axes of the conventional cell."], "caution": "The crystal's structure or ground state is in some doubt; see the notes after the results.", "structure": {"cell": {"a": 6.474, "c": 6.636}, "sites": [["Pd", "2c", 0, 0.5, 0], ["Pd", "2e", 0, 0, 0.25], ["Pd", "4j", 0.4681, 0.2573, 0], ["S", "8k", 0.193, 0.3079, 0.2287]], "relaxed_in": "r²SCAN", "starting_structure": "a measured one from the Crystallography Open Database"}, "values": {"conductivity_W_per_m_K": 22, "conductivity_by_axis_W_per_m_K": {"a": 24, "b": 24, "c": 18}, "isotopically_pure_conductivity_W_per_m_K": 24, "conductivity_in_100_nm_grains_W_per_m_K": 9.1, "lattice_thermal_diffusivity_mm2_per_s": 10, "isochoric_heat_capacity_MJ_per_m3_K": 2.11, "heat_carriers": {"median_free_path_nm": 150, "median_speed_km_per_s": 2.5, "median_lifetime_ps": 58, "percent_of_heat_capacity_that_carries_half_the_heat": 1.5}, "frequency_below_which_heat_is_carried_cm-1": {"50%": 56, "90%": 108}, "percent_of_heat_by_frequency_cm-1": {"0 to 20": 8, "20 to 40": 20, "40 to 60": 26, "60 to 80": 22, "80 to 100": 11, "100 to 120": 6, "120 to 140": 3, "over 140": 4}, "percent_of_heat_by_branch": {"1": 29, "2": 26, "3": 22, "4": 4, "5": 3, "6": 2, "7 to 48": 14}, "modes_that_carry_the_most_heat": [{"branch": 3, "at": "q = (1/9, 0, 1/7)", "equivalent_wavevectors": 8, "frequency_cm-1": 46, "speed_km_per_s": 4.9, "lifetime_ps": 82, "percent_of_heat": 3.2}, {"branch": 3, "at": "q = (1/9, 0, 0)", "equivalent_wavevectors": 4, "frequency_cm-1": 30, "speed_km_per_s": 5.2, "lifetime_ps": 120, "percent_of_heat": 2.6}, {"branch": 2, "at": "q = (1/9, 0, 0)", "equivalent_wavevectors": 4, "frequency_cm-1": 15, "speed_km_per_s": 3.1, "lifetime_ps": 320, "percent_of_heat": 2.5}, {"branch": 1, "at": "q = (1/9, 0, 0)", "equivalent_wavevectors": 4, "frequency_cm-1": 12, "speed_km_per_s": 2.2, "lifetime_ps": 650, "percent_of_heat": 2.4}, {"branch": 3, "at": "q = (1/9, 1/9, 1/7)", "equivalent_wavevectors": 8, "frequency_cm-1": 54, "speed_km_per_s": 4.8, "lifetime_ps": 74, "percent_of_heat": 2.4}, {"branch": 1, "at": "q = (1/9, 0, 1/7)", "equivalent_wavevectors": 8, "frequency_cm-1": 21, "speed_km_per_s": 2.6, "lifetime_ps": 220, "percent_of_heat": 2.4}, {"branch": 3, "at": "q = (1/9, 1/9, 0)", "equivalent_wavevectors": 4, "frequency_cm-1": 42, "speed_km_per_s": 5.1, "lifetime_ps": 95, "percent_of_heat": 1.7}, {"branch": 3, "at": "q = (0, 0, 1/7)", "equivalent_wavevectors": 2, "frequency_cm-1": 39, "speed_km_per_s": 5.2, "lifetime_ps": 100, "percent_of_heat": 1.5}], "heat_capacity_weighted_anharmonic_linewidth_percent_of_frequency": 0.34, "cubic_forces_at_classical_thermal_displacements_percent_of_harmonic": 15, "four_phonon_percent_of_heat_carrying_phonons_scattering": 13, "tunnelling_percent_of_conductivity": 1}, "ground_state": {"method": "r²SCAN", "program": "dft", "energy_above_hull_meV_per_atom": 0, "magnetic_order": "none"}, "notes_on_the_results": {"notes": ["The conductivity would be 21% higher without four-phonon scattering, and unchanged in the relaxation-time approximation.", "Our own correction for the longest sound waves, which phono3py's mesh samples poorly, gives 10% of the conductivity.", "A separate calculation of its harmonic spectrum, by frozen waves, found no imaginary mode at its own wavevectors.", "The remaining notes are on the crystal's structure and ground state.", "In r²SCAN, a gap as narrow as this crystal's is often half the real one, or less."]}, "run_times": {"this_property": ["Drawing of randomly displaced supercells: 2 s on 4 vCPUs (AMD EPYC).", "r²SCAN single point, 90 runs: from 22 s (48 atoms, 3×3×3 k-mesh) to 98 s (80 atoms, 36 k-points) on 16 vCPUs (AMD EPYC), summing to 62 min.", "phono3py and FourPhonon, phonon Boltzmann transport with three-phonon scattering and randomly sampled four-phonon processes, after a fit of force constants to given forces (16 atoms, 567 three-phonon q-points): 3.7 min on 16 vCPUs (AMD EPYC).", "Together these used 18 vCPU-hours."]}}